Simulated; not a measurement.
{"step": "NH2NH* → NH2* + NH*", "face": "Ru(0001)", "about": "Part of a network of reactions for the thermal atomic layer deposition of Ru on itself. The slab was cut from the crystal at rev-vdW-DF2's lattice (a = 2.711, c = 4.276 Å), and is 6.4 Å thick, with its lowest 50% of atoms held. In rev-vdW-DF2's tests of this slab with Cl, CO and an adatom, a finer k-mesh than the energies' moved an energy of adsorption by up to 0.01 eV (0.5%), a wider cell (where the site was the same) by 0.01 eV (0.6%), and more held layers by 0.07 eV (3.3%), where the percentages are of those energies' mean size.", "method": "Plane-wave PAW DFT in our DFT code. rev-vdW-DF2 made the structures and vibrations, from starts that learned potentials proposed, and r²SCAN+rVV10, optB88-vdW and RPBE are single points on those structures. optB88-vdW is close kin to rev-vdW-DF2, so their agreement shows little, and RPBE has no dispersion, so it binds large fragments too weakly. A star marks what is adsorbed. Each fragment is alone in its cell on a clean face, where a film that grows is crowded and rough. Energies are electronic, with no zero-point energy unless they say so. The slab is Ru64, with its lowest 32 atoms held, in a cell of 1.02 nm² by 22.5 Å, with a dipole correction. Its k-mesh is 2×2 shifted for structures and 3×3 shifted for energies, which are extrapolated from a Gaussian smearing of 0.2 eV. Each energy had a search for lower electronic states. rev-vdW-DF2's also tested for a magnet, and the other methods have spin only where it found one. Wavenumbers are with the slab held still, so by the reduced mass the stretch of a bond to one of its atoms is too low, by up to about half where that atom is much the lighter. Reactants and products are each at their lowest found, and apart, from runs that aren't among those timed here. Atoms count as bonded within 1.22 times the sum of their covalent radii plus 0.1 Å, and hollows of different stacking aren't told apart.", "search": "The learned potential PET-MAD began 18 scans and 40 guesses with the bonds half made, and refined the lowest, which it also tried at 24 other places. Another learned potential climbed from 32 copies of the lowest tops. DFT tried 1 of the lowest paths, and a lower one may exist. Moves between sites and conformers are taken to be faster than the step. One calculator jumped between all these structures, which is the likely cause of any warning on its trajectory's energy.", "known_errors": ["Against 15 barriers of small molecules on Ru, Rh, Ir and NiAl, derived from measurements (three are those of functionals that match molecular beams, one of them RPBE), the mean absolute error was 0.41 eV (46% of the mean size) in rev-vdW-DF2, 0.50 (55%) in r²SCAN+rVV10, 0.35 (39%) in optB88-vdW and 0.16 (18%) in RPBE. On average rev-vdW-DF2 put the 7 from the gas 0.56 eV (77%) too low, the 5 splittings on the surface 0.29 eV (31%) too low and the 3 recombinations 0.28 eV (22%) too high. In rev-vdW-DF2, 29 differences between them of over 0.2 eV (0.87 on average) were 58% off, and 86% had the right sign. So rev-vdW-DF2 missed our pass mark (0.2 eV and 25%, with differences under 50% off and 85% right in sign). RPBE met it. Trends between faces are barely tested. No measured case had a halogen, a precursor or a large ligand, or was on Mo or a silicide.", "A random 162 steps were searched again on PET-MAD alone, about three times as hard and from another seed. In rev-vdW-DF2 its top was over 0.1 eV lower (about 14% of a typical barrier) in 24, and that much higher in 11. Only 10 of the lower ones were converged saddles that lead to the products, and those were at most 0.5 eV lower.", "As a test of the program alone, VASP made r²SCAN+rVV10 single points on the same structures for 1099 steps of smaller fragments without spin. Its barriers differed from our DFT code's by a mean 0.004 eV (0.6% of their mean size), and by at most 0.03."], "outcome": "The top is a saddle that was converged on DFT's forces, with a negative curvature along its mode. DFT relaxations from its two sides gave the structures before and after it. Those could stop at 0.05 eV/Å, so either may be a shelf and no true minimum.", "top_above_the_reactants_eV": {"rev-vdW-DF2": 0.58, "r²SCAN+rVV10": 0.68, "optB88-vdW": 0.54, "RPBE": 0.57, "range": "0.14 eV, 24% of their mean size (0.14 eV without RPBE)"}, "reaction_energy_eV": {"rev-vdW-DF2": -1.6, "r²SCAN+rVV10": -1.72, "optB88-vdW": -1.61, "RPBE": -1.53, "range": "0.19 eV, 12% of their mean size (0.12 eV without RPBE)", "signs": "agree"}, "rates": {"about": "By transition-state theory, at kT/h over the highest in free energy of the top and the two sides, with no tunnelling, diffusion or count of equivalent paths. Where two fragments meet, a constant is per site, and is to be multiplied by both coverages. The adsorbate's atoms vibrate harmonically on a rigid slab, with imaginary modes and those under 50 cm⁻¹ raised to that, which understates the entropy of what is loosely bound.", "°C": [200, 300, 400], "forward": {"rev-vdW-DF2_zero_point_change_to_the_top_eV": -0.13, "rev-vdW-DF2_prefactor_over_the_top_at_300_°C_per_s": "1.7e+13", "log10_rate_constant_per_s": {"rev-vdW-DF2": [8.3, 9.3, 9.9], "r²SCAN+rVV10": [7.3, 8.4, 9.2], "optB88-vdW": [8.7, 9.6, 10.2], "RPBE": [8.4, 9.3, 10.0], "range": [1.4, 1.2, 1.0], "range_without_RPBE": [1.4, 1.2, 1.0]}}, "backward": {"rev-vdW-DF2_zero_point_change_to_the_top_eV": -0.04, "rev-vdW-DF2_prefactor_over_the_top_at_300_°C_per_s": "1.2e+13", "log10_rate_constant_per_s": {"rev-vdW-DF2": [-9.8, -5.8, -2.9], "r²SCAN+rVV10": [-12.2, -7.7, -4.6], "optB88-vdW": [-9.6, -5.6, -2.8], "RPBE": [-9.0, -5.1, -2.4], "range": [3.2, 2.6, 2.2], "range_without_RPBE": [2.6, 2.1, 1.8]}}}, "in_rev-vdW-DF2": {"apart": {"NH2NH*": "N to 2 Ru; N to 1 Ru", "NH2*": "N to 2 Ru", "NH*": "N to 3 Ru"}, "along_the_path": {"before": {"eV_against_the_top_on_the_structures_mesh": -0.59, "parting_N1–N3_Å": 1.45, "bonded": "N to 2 Ru; N to 1 Ru"}, "top": {"eV_against_the_top_on_the_structures_mesh": 0.0, "parting_N1–N3_Å": 1.97, "bonded": "N to 2 Ru; N to 1 Ru"}, "after": {"eV_against_the_top_on_the_structures_mesh": -1.88, "parting_N1–N3_Å": 4.41, "bonded": "N to 3 Ru; N to 2 Ru"}}, "at_the_top": {"bonds_to_the_slab_Å": {"N1–Ru(s)": [2.01, 2.01], "N3–Ru(s)": [2.05]}, "own_bonds_Å": {"N1–H2": 1.03, "N3–H4": 1.02, "N3–H5": 1.02}, "bader_charge_e": -0.55, "bader_charges_e": {"N1": -0.83, "H2": 0.39, "N3": -0.85, "H4": 0.37, "H5": 0.37}, "work_function_eV": {"clean": 5.3, "with_it": 4.48}, "d_band_centre_of_the_bonded_atoms_when_clean_eV": -1.46, "largest_move_of_a_slab_atom_Å": 0.07, "wavenumbers_cm-1": "453i 168 192 348 436 519 575 672 703 714 769 1452 3329 3350 3454", "structure_Å": "N1 0.00 0.00 1.56; H2 -0.38 0.22 2.49; N3 1.66 -0.96 2.04; H4 2.17 -0.28 2.61; H5 1.32 -1.74 2.61; Ru(s) -0.63 -1.18 0.06; Ru(s) 0.71 1.14 0.06; Ru(s) 2.12 -1.22 0.06"}}, "run_times": ["a search for a fragment's poses with the learned potential PET-MAD (69 atoms): 149 s on 16 vCPUs (AMD EPYC).", "a search for a step's saddles with the learned potential PET-MAD (69 atoms): 737 s on 16 vCPUs (AMD EPYC).", "rev-vdW-DF2 search for a saddle and its ends in our DFT code, with the learned potential PET-MAD choosing the steps (69 atoms): 345 s on 16 vCPUs (AMD EPYC).", "rev-vdW-DF2 relaxation of a slab in our DFT code (64 atoms): 29 s on 16 vCPUs (AMD EPYC).", "rev-vdW-DF2 single point on a slab in our DFT code, with a search for lower electronic states, 3 runs (64 to 69 atoms): 16 to 310 s each on 16 vCPUs (AMD EPYC).", "r²SCAN+rVV10 single point on a slab in our DFT code, with a search for lower electronic states, 2 runs (64 to 69 atoms): 130 to 138 s each on 16 vCPUs (AMD EPYC).", "optB88-vdW single point on a slab in our DFT code, with a search for lower electronic states, 2 runs (64 to 69 atoms): 32 to 81 s each on 16 vCPUs (AMD EPYC).", "RPBE single point on a slab in our DFT code, with a search for lower electronic states, 2 runs (64 to 69 atoms): 24 to 42 s each on 16 vCPUs (AMD EPYC).", "searches for saddles and their ends with a learned potential, and not DFT (69 atoms): 16 s on one shared H100.", "rev-vdW-DF2 force constants of an adsorbate by finite differences in our DFT code (69 atoms): 407 s on 16 vCPUs (AMD EPYC)."]}